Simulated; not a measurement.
{"formula": "FeCr2O4", "space_group": "Cmcm", "property": "phonon spectrum", "method": {"name": "harmonic phonons by finite displacements in r²SCAN+U", "program": "Our DFT code for the forces and phonopy 4.13 for the interpolation, with our own scripts for the force constants and sums", "known_error": "In our tests of r²SCAN, 11 of 136 crystals with a measured structure had an imaginary mode, and in 7 crystals whose lowest mode was at 20i to 73i cm⁻¹, VASP's lay within 9 cm⁻¹ of it."}, "notes": ["The force constants are from frozen waves at 13 distinct wavevectors, on a superlattice that is at least 11 Å across.", "The LO–TO splitting is from Born charges and ε∞ found by perturbation theory in our DFT code with PBEsol+U, on the crystal as relaxed in PBEsol+U, with a U of 2.8 eV on Cr and 3.5 eV on Fe, so the longitudinal modes and the highest frequency are less sure than the rest.", "The optical frequencies at Γ are without the shift of the longitudinal modes.", "The zone's boundary is listed only where a wave doubles the cell.", "The dispersion's lines are in the reciprocal axes of the conventional cell, and run from Γ up to the wave that doubles the primitive cell. A point with * is interpolated, which is least sure for the lowest branches, and can make a real mode imaginary. At ζ = 0 the longitudinal modes have their shift for that direction.", "A negative frequency is an imaginary one.", "Wavevectors q are in the reciprocal axes of the conventional cell. After ≡ comes the shortest equivalent one.", "The remaining notes are on the crystal's structure and ground state.", "A real form can lie above another if it is made at high pressure or temperature. DFT can also misrank two forms, as r²SCAN puts rutile above anatase, and hcp Co above bcc.", "In our tests on oxides, the gap in r²SCAN with a U missed measured ones by 0.5 eV on average, and was about as often too wide as too narrow.", "r²SCAN+U can choose the wrong magnetic order, or give one to a crystal that really has none."], "caution": "Some of these results are doubtful; see the notes after them.", "structure": {"cell": {"a": 2.906, "b": 9.5, "c": 9.72}, "sites": [["Fe", "4c", 0, 0.1163, 0.25], ["Cr", "8f", 0, 0.3684, 0.0714], ["O", "4a", 0, 0, 0], ["O", "4c", 0, 0.4619, 0.25], ["O", "8f", 0, 0.2682, 0.6113]], "relaxed_in": "r²SCAN+U (U = 2.5 eV on Fe and 1 eV on Cr)", "starting_structure": "a calculated one from the Materials Project"}, "values": {"has_imaginary_modes": true, "most_imaginary_frequency_cm-1": -39, "most_imaginary_at": "Γ", "highest_frequency_cm-1": 680, "optical_frequencies_at_gamma_cm-1": [-39, 78, 115, 146, 162, 167, 171, 205, 228, 248, 252, 265, 308, 326, 330, 358, 389, 405, 423, 444, 451, 460, 466, 466, 468, 469, 477, 488, 497, 500, 507, 520, 522, 546, 595, 596, 620, 639, 660], "highest_longitudinal_frequency_at_gamma_cm-1": 668, "frequencies_at_zone_boundary_cm-1": {"q = (1, 0, 0) ≡ (0, 1, 0)": [38, 88, 106, 116, 148, 162, 164, 164, 172, 181, 201, 210, 219, 256, 260, 280, 282, 311, 361, 388, 419, 424, 439, 450, 454, 460, 464, 472, 476, 477, 494, 495, 497, 509, 520, 522, 594, 615, 642, 645, 649, 656], "q = (0, 0, 1/2)": [48, 48, 56, 56, 127, 127, 134, 134, 160, 160, 215, 215, 250, 250, 302, 302, 316, 316, 377, 377, 412, 412, 452, 452, 462, 462, 474, 474, 479, 479, 498, 498, 512, 512, 523, 523, 593, 593, 623, 623, 680, 680], "q = (1, 0, 1/2) ≡ (0, 1, 1/2)": [67, 67, 111, 111, 153, 153, 164, 164, 171, 171, 215, 215, 252, 252, 270, 270, 281, 281, 369, 369, 421, 421, 452, 452, 452, 452, 471, 471, 475, 475, 494, 494, 506, 506, 530, 530, 600, 600, 628, 628, 665, 665], "q = (1/2, 1/2, 0)": [71, 99, 147, 164, 189, 214, 218, 235, 246, 264, 265, 269, 286, 293, 307, 335, 367, 375, 389, 410, 418, 437, 449, 452, 457, 464, 469, 480, 480, 498, 500, 502, 507, 507, 517, 520, 546, 549, 583, 583, 621, 629], "q = (1/2, 1/2, 1/2)": [86, 86, 155, 155, 206, 206, 227, 227, 255, 255, 269, 269, 285, 285, 321, 321, 370, 370, 398, 398, 430, 430, 455, 455, 462, 462, 470, 470, 483, 483, 502, 502, 510, 510, 519, 519, 551, 551, 580, 580, 625, 625]}, "dispersion_cm-1": {"(ζ, 0, 0)": {"ζ = 0": [-39, 0, 0, 0, 78, 115, 155, 162, 167, 171, 205, 228, 248, 252, 265, 308, 326, 330, 358, 389, 406, 423, 444, 451, 465, 467, 468, 469, 477, 488, 497, 498, 507, 520, 522, 546, 595, 596, 620, 639, 660, 668], "ζ = 1/2": [71, 98, 147, 165, 201, 201, 217, 239, 256, 261, 262, 270, 284, 288, 309, 327, 374, 384, 389, 395, 423, 440, 448, 454, 459, 460, 468, 486, 488, 492, 494, 495, 512, 514, 517, 529, 530, 548, 582, 585, 622, 630], "ζ = 1": [38, 88, 106, 116, 148, 162, 164, 164, 172, 181, 201, 210, 219, 256, 260, 280, 282, 311, 361, 388, 419, 424, 439, 450, 454, 460, 464, 472, 476, 477, 494, 495, 497, 509, 520, 522, 594, 615, 642, 645, 649, 656]}, "(0, ζ, 0)": {"ζ = 0": [-39, 0, 0, 0, 78, 115, 146, 162, 167, 171, 213, 235, 248, 252, 265, 308, 326, 330, 358, 389, 405, 423, 444, 451, 460, 465, 468, 469, 477, 488, 497, 500, 507, 520, 522, 546, 595, 596, 620, 634, 659, 660], "ζ = 1/2": [60, 68, 72, 116, 120, 128, 136, 149, 151, 186, 216, 230, 233, 240, 240, 299, 316, 344, 357, 385, 412, 424, 446, 446, 455, 465, 466, 467, 475, 479, 495, 497, 497, 516, 518, 539, 593, 619, 626, 628, 660, 670], "ζ = 1": [38, 88, 106, 116, 148, 162, 164, 164, 172, 181, 201, 210, 219, 256, 260, 280, 282, 311, 361, 388, 419, 424, 439, 450, 454, 460, 464, 472, 476, 477, 494, 495, 497, 509, 520, 522, 594, 615, 642, 645, 649, 656]}, "(0, 0, ζ)": {"ζ = 0": [0, 0, 0, 62, 78, 115, 146, 162, 167, 202, 205, 228, 248, 252, 265, 308, 326, 330, 358, 389, 405, 423, 444, 458, 460, 467, 468, 469, 477, 488, 497, 500, 507, 514, 520, 522, 595, 596, 612, 639, 660, 667], "ζ = 1/4*": [25, 32, 63, 67, 68, 122, 143, 158, 159, 188, 208, 219, 249, 252, 283, 307, 322, 323, 366, 385, 407, 419, 447, 457, 460, 464, 471, 473, 476, 485, 497, 500, 509, 516, 520, 523, 594, 594, 616, 630, 673, 673], "ζ = 1/2": [48, 48, 56, 56, 127, 127, 134, 134, 160, 160, 215, 215, 250, 250, 302, 302, 316, 316, 377, 377, 412, 412, 452, 452, 462, 462, 474, 474, 479, 479, 498, 498, 512, 512, 523, 523, 593, 593, 623, 623, 680, 680]}}, "density_of_states": {"bin_width_cm-1": 40, "percent_of_modes": [0, 3, 3, 6, 6, 7, 7, 6, 4, 5, 5, 16, 14, 5, 5, 5, 3, 0], "percent_imaginary": "<0.1"}, "mean_frequency_cm-1": null, "zero_point_energy_meV_per_atom": null, "vibrational_entropy_J_per_K_mol_atoms": null, "isochoric_heat_capacity_J_per_K_mol_atoms": null}, "measured": ["Measured on FeCr2O4 (Fd-3m): highest zone-centre phonon 674 cm⁻¹ (single crystal, Raman)."], "ground_state": {"method": "r²SCAN+U", "program": "our DFT code", "energy_above_hull_meV_per_atom": 117, "magnetic_order": "antiferromagnetic"}, "notes_on_the_results": {"notes": ["There are imaginary modes at 1 of the 13 wavevectors that were calculated. The lowest calculated mode is 39i cm⁻¹ at Γ. It has 39% of its kinetic energy on O, 32% on Cr and 28% on Fe. O moves furthest. So the crystal would distort at 0 K, unless zero-point motion prevents it. Heat can make such a structure stable, which harmonic phonons can't show.", "The sums over the modes don't count as values, since they need every mode to be real. With every imaginary mode taken as a real one of the same size, the sums over the zone give a mean frequency of 379 cm⁻¹, a zero-point energy of 70.5 meV per atom, and at 298 K an entropy of 16.7 and a heat capacity of 18.6 J/(K·mol of atoms).", "The forces are those of its calculated antiferromagnetic order at 0 K.", "The remaining notes are on the crystal's structure and ground state.", "The crystal lies 117 meV per atom above another structure of this formula, in space group I4_1/amd."]}, "run_times": {"this_property": ["Our DFT code, r²SCAN+U single point, 134 runs (spin-polarised): from 20 s (28 atoms, 96 k-points) to 15 min (112 atoms, 24 k-points) on 16 vCPUs (AMD EPYC), summing to 11 h.", "Our DFT code, PBEsol+U single point, 2 runs (28 atoms, 32 k-points, spin-polarised): 15 to 38 s each on 4 vCPUs (AMD EPYC).", "Our DFT code, PBEsol+U single point (28 atoms, 144 k-points, spin-polarised): 16 s on 16 vCPUs (AMD EPYC).", "Our DFT code, PBEsol+U search for the lowest filling of the orbitals (28 atoms, 12 k-points, spin-polarised, light settings): 1.8 min on 4 vCPUs (AMD EPYC).", "Our DFT code, PBEsol+U relaxation (28 atoms, 32 k-points, spin-polarised, 6 steps): 18 s on 16 vCPUs (AMD EPYC).", "Our DFT code, PBEsol+U single point with band energies, 3 runs (28 atoms, 144 k-points, spin-polarised): from 20 s (bands at 10 k-points) to 28 s (bands at 76 k-points) on 16 vCPUs (AMD EPYC), summing to 74 s.", "Our DFT code, PBEsol+U DFPT permittivity and Born charges with their ground state (28 atoms, 81 k-points, 160-point k-mesh for the field's response in a reduced basis, spin-polarised): 9.0 min on 16 vCPUs (AMD EPYC).", "phonopy, phonon spectrum and thermal properties from given force constants (14 atoms): 16 s on 4 vCPUs (Intel Xeon).", "phonopy, phonon density of states from given force constants (14 atoms): 7 s on 4 vCPUs (Intel Xeon).", "phonopy, phonon dispersion from given force constants (14 atoms): 2 s on 4 vCPUs (Intel Xeon).", "Together these used 186 vCPU-hours."]}}